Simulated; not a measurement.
{"formula": "CsSbTeO6", "space_group": "Imma", "property": "orbital make-up of the electronic states", "method": {"name": "r²SCAN, with Löwdin's projections of the states", "program": "our DFT code", "known_error": "In our tests on 61 crystals, our DFT code and VASP agreed within 0.05 eV on a centre and 1 point on a share nine times in ten, but another choice of orbitals often changes a share by 10 to 60% of itself, and typically moves a centre by 0.1 eV, or by 0.3 for an early metal's d and 0.7 for a metal's p."}, "notes": ["Our DFT code projects the states on free atoms' orbitals, made orthogonal by Löwdin's method, and our own script averages over energy, so counts and shares are approximate.", "A shell's centre is the mean energy of the middle 80% of its filled states, over all its element's atoms, and its marks are the means around their 10% and 90% points. Its count includes its share of the bonds, so a formally empty shell has one too.", "What a shell has below the lowest energy that is counted, as in the 2s bands of N, O and F, is left out, so its count can be short.", "Energies are from the valence-band top, and states are counted down to −12 eV, or −17 for Cs 5p, Sb 5s and Te 5s. A shell may have gaps between its marks, so its centre is a mean and needn't be a level. Weight in a distant band can pull a mark far out, and the centre too.", "The shares of the highest filled and the lowest empty state are means over any states that are degenerate with them. Those within 0.3 eV can differ, since a flatter band nearby can outweigh that state.", "The rest of the states lies in shells that aren't named, such as most elements' outer s, or in no orbital, as between the atoms. Most metals' empty p shells aren't projected on, so their neighbours' counts and shares take in part of that weight.", "The empty d shell of Cs isn't projected on, so the other atoms' shares take in part of that weight.", "These states are calculated without spin–orbit coupling, which would split Cs 5p, Sb 5p and Te 5p.", "The remaining notes are on the crystal's structure and ground state.", "The gap in r²SCAN is typically 20 to 30% too narrow, by our tests."], "caution": "The crystal's structure or ground state is in some doubt; see the notes after the results.", "structure": {"cell": {"a": 7.211, "b": 7.256, "c": 10.246}, "sites": [["Cs", "4e", 0, 0.25, 0.6241], ["Sb", "4c", 0.25, 0.25, 0.25], ["Te", "4a", 0, 0, 0], ["O", "4e", 0, 0.25, 0.3225], ["O", "4e", 0, 0.25, 0.9316], ["O", "16j", 0.192, 0.0509, 0.1229]], "relaxed_in": "r²SCAN", "starting_structure": "a calculated one from the Materials Project"}, "values": {"filled_shells": {"Cs 5p": {"electrons_per_atom": 6.0, "centre_eV": -5.5, "lower_mark_eV": -5.8, "upper_mark_eV": -4.0}, "Sb 5s": {"electrons_per_atom": 0.6, "centre_eV": -8.29, "lower_mark_eV": -10.2, "upper_mark_eV": -4.8}, "Sb 5p": {"electrons_per_atom": 1.1, "centre_eV": -4.91, "lower_mark_eV": -8.0, "upper_mark_eV": -2.4}, "Te 5s": {"electrons_per_atom": 0.7, "centre_eV": -9.97, "lower_mark_eV": -10.9, "upper_mark_eV": -6.1}, "Te 5p": {"electrons_per_atom": 1.3, "centre_eV": -5.74, "lower_mark_eV": -8.3, "upper_mark_eV": -3.2}, "O 2p": {"electrons_per_atom": 5.1, "centre_eV": -2.3, "lower_mark_eV": -6.5, "upper_mark_eV": -0.5}}, "shares_within_0.3_eV_of_the_valence_band_top_percent": {"O 2p": 98, "the rest": 2}, "shares_within_0.3_eV_of_the_conduction_band_bottom_percent": {"O 2p": 33, "Te 5s": 22, "Sb 5s": 19, "the rest": 25}, "shares_of_the_highest_filled_state_percent": {"O 2p": 98, "the rest": 1}, "shares_of_the_lowest_empty_state_percent": {"O 2p": 31, "Te 5s": 22, "Sb 5s": 19, "the rest": 27}}, "ground_state": {"method": "r²SCAN", "program": "our DFT code", "energy_above_hull_meV_per_atom": 0, "magnetic_order": "none"}, "notes_on_the_results": {"notes": ["The highest energy at which Cs 5p holds most of the states is −5.12 eV, with no empty range between that and the next filled states.", "The remaining notes are on the crystal's structure and ground state.", "Learned potentials relaxed some other structures of this formula and put them higher, and DFT didn't calculate them, so one may still be lower."]}, "run_times": {"this_property": ["Our DFT code, r²SCAN single point with density of states (18 atoms, 5×5×5 k-mesh, 11×11×11 k-mesh for the density of states): 64 s on 16 vCPUs (Intel Xeon)."]}}